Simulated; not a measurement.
{"formula": "C9H11NO5", "space_group": "P2_1", "property": "effective masses", "method": {"name": "r²SCAN+rVV10 without spin–orbit coupling or phonons, as the bare bands' conductivity masses, averaged over each edge's carriers at 300 K", "program": "The DFT code and BoltzTraP2 26.3.1"}, "notes": ["A carrier's mass is the harmonic mean over directions.", "The distance to the next band is the least at one k-point, among the states within 0.1 eV of the edge.", "A density-of-states mass gives the effective density of states at 300 K, and can lie under the conductivity mass where a band isn't parabolic.", "Coordinates of k are in the reciprocal axes of the conventional cell.", "The remaining notes are on the crystal's structure and ground state.", "In a crystal of molecules, the gap in r²SCAN+rVV10 was typically 35 to 45% narrower than by G₀W₀ in our tests."], "values": {"electron_mass_mₑ": 10, "electron_masses_by_direction_mₑ": {"at 13° from c": 7.4, "along b": 8.4, "at 13° from the normal to the bc plane": 24}, "electron_density_of_states_mass_mₑ": 7.7, "effective_density_of_conduction_states_at_300_K_per_cm3": 5.4e+20, "conduction_bottom_at": "zone-boundary point k = (0, 0, 0.5)", "distance_to_the_next_conduction_band_eV": 0.02, "hole_mass_mₑ": 4.1, "hole_masses_by_direction_mₑ": {"at 3° from c": 2.2, "along b": 4.5, "at 3° from the normal to the bc plane": 18}, "hole_density_of_states_mass_mₑ": 4.2, "effective_density_of_valence_states_at_300_K_per_cm3": 2.2e+20, "valence_top_at": "zone-boundary point k = (0.5, 0, −0.5)", "distance_to_the_next_valence_band_eV": 0.29}, "structure": {"cell": {"a": 8.132, "b": 6.168, "c": 9.223, "beta": 108.49}, "sites": [["C", "2a", 0.02, 0, 0.1683], ["C", "2a", 0.0319, 0.7889, 0.2546], ["C", "2a", 0.1032, 0.2761, 0.5579], ["C", "2a", 0.1427, 0.6222, 0.8829], ["C", "2a", 0.1665, 0.7885, 0.4147], ["C", "2a", 0.2921, 0.3, 0.8211], ["C", "2a", 0.3007, 0.5439, 0.8472], ["C", "2a", 0.4394, 0.4052, 0.3052], ["C", "2a", 0.4444, 0.2149, 0.775], ["H", "2a", 0.0575, 0.6596, 0.1837], ["H", "2a", 0.1419, 0.0845, 0.185], ["H", "2a", 0.1358, 0.7956, 0.9019], ["H", "2a", 0.2412, 0.6395, 0.4372], ["H", "2a", 0.25, 0.9302, 0.4359], ["H", "2a", 0.2968, 0.2161, 0.9273], ["H", "2a", 0.306, 0.6263, 0.7442], ["H", "2a", 0.3104, 0.448, 0.2308], ["H", "2a", 0.4184, 0.5868, 0.9394], ["H", "2a", 0.4576, 0.46, 0.4214], ["H", "2a", 0.4593, 0.2309, 0.3037], ["O", "2a", 0.0667, 0.7959, 0.5203], ["O", "2a", 0.0892, 0.4896, 0.9889], ["O", "2a", 0.2154, 0.2844, 0.4965], ["O", "2a", 0.4297, 0.0019, 0.7496], ["O", "2a", 0.4325, 0.8235, 0.2273], ["N", "2a", 0.127, 0.2439, 0.7091]], "relaxed_in": "r²SCAN+rVV10", "starting_structure": "a measured one from the Crystallography Open Database"}, "ground_state": {"method": "r²SCAN+rVV10", "program": "dft", "energy_above_hull_meV_per_atom": 261, "magnetic_order": "none"}, "notes_on_the_results": {"on_the_method": {"known_error": "We have no test on crystals of molecules or on bands as narrow as its electrons' and holes', whose masses depend strongly on the functional, and whose real carriers often hop as small polarons."}}, "run_times": {"this_property": ["r²SCAN+rVV10 single point with band energies, 5 runs (52 atoms, 24 k-points): from 17 s (bands at 39 k-points) to 62 s (bands at 320 k-points) on 16 vCPUs (AMD EPYC), summing to 3.5 min.", "BoltzTraP2, band interpolation and Boltzmann transport (52 atoms, 4 bands, 329 irreducible k-points): 3 s on 4 vCPUs (AMD EPYC).", "Together these used 56 vCPU-minutes."]}}